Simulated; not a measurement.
{"formula": "PtBr3", "space_group": "R-3", "property": "band gap under pressure", "method": {"name": "r²SCAN+rVV10, from cells of slightly less and more volume with the shape and atoms relaxed, at 0 K", "program": "dft", "known_error": "In our tests of r²SCAN on nine mostly stiff crystals without moments, the gap's dE/d ln V was on average 1.0 eV from the measured one and its dE/dP 7 meV per GPa, though a soft crystal's error per GPa can be many times that."}, "notes": ["The slopes leave out spin–orbit coupling, which can change them.", "The remaining notes are on the crystal's structure and ground state.", "In our tests on compounds of Rh, Ir, Pd, Pt or Au with oxygen or a halogen, the gap in r²SCAN+rVV10 was typically 30 to 50% narrower than HSE06's, which may itself be too wide."], "caution": "Some of these results are doubtful; see the notes after them.", "structure": {"cell": {"a": 22.231, "c": 9.041}, "sites": [["Pt", "18f", 0.0082, 0.0949, 0.159], ["Pt", "18f", 0.0273, 0.2988, 0.505], ["Br", "18f", 0.0082, 0.094, 0.6865], ["Br", "18f", 0.0212, 0.2019, 0.3537], ["Br", "18f", 0.0314, 0.3034, 0.0041], ["Br", "18f", 0.0354, 0.4868, 0.3237], ["Br", "18f", 0.052, 0.6011, 0.9943], ["Br", "18f", 0.0778, 0.8984, 0.9993]], "relaxed_in": "r²SCAN+rVV10", "starting_structure": "a measured one from the Crystallography Open Database"}, "values": {"gap_slope_with_pressure_meV_per_GPa": -16.4, "gap_slope_with_log_volume_eV": 0.39, "least_direct_gap_slope_with_log_volume_eV": -0.07, "hydrostatic_bulk_modulus_GPa": 23.6}, "ground_state": {"method": "r²SCAN+rVV10", "program": "dft", "energy_above_hull_meV_per_atom": 0, "band_gap_eV": 1.11, "band_gap_with_spin_orbit_eV": 1.05, "magnetic_order": "none"}, "notes_on_the_results": {"notes": ["With 2% less and more volume (steps of 0.02 in ln V), and the shape and atoms relaxed, the pressure changes by +0.51 and −0.43 GPa, which is a bulk modulus of 23.6 GPa. Each 1% of volume changes a by 0.39% and c by 0.21%.", "The r²SCAN+rVV10 gap changes by −7 meV when squeezed and by +8 meV when stretched, so dE/d ln V is 0.39 eV and dE/dP is −16.4 meV per GPa.", "The least direct gap changes by +2 meV when squeezed and by −1 meV when stretched, so its dE/d ln V is −0.07 eV and its dE/dP is 3.1 meV per GPa.", "A slope of under 1 eV in the volume is within the method's error, so even its sign is unsure."]}, "run_times": {"this_property": ["r²SCAN+rVV10 relaxation in a fixed cell, 5 runs (48 atoms, 36 k-points): from 17 s (1 step) to 2.3 min (6 steps) on 16 vCPUs, summing to 5.3 min.", "r²SCAN+rVV10 single point with band energies, 3 runs (48 atoms, 7 k-points, bands at 9 k-points): 25 to 32 s each on 16 vCPUs (Intel Xeon), summing to 88 s.", "Together these used 1.8 vCPU-hours."]}}